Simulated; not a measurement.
{"material": "ZrC on 6H-SiC(000-1)", "family": "contacts to silicon carbide", "design": {"semiconductor": "6H-SiC", "face": "(000-1)", "contact": "ZrC"}, "name": "ZrC on 6H-SiC(000-1)", "semiconductor": "6H-SiC", "semiconductor_face": "(000-1)", "contact": "ZrC", "contact_structure": "rock salt", "contact_space_group": "Fm-3m", "spin": "none, so any magnetic order is left out", "terminating_element": null, "segregated_element": null, "method": "Periodic cells of alternating semiconductor and contact, each with two interfaces and its own orientation of the contact, which takes the strain. The learned potential PET-MAD chose each cell's endings and arrangement. Our DFT code then relaxed all but the semiconductor's middle in r²SCAN (PAW, 480 eV). A barrier joins r²SCAN's Fermi level to the bulk's HSE06 band edges through the electrostatic potential in that middle, with spin–orbit coupling in the valence edge. It is the named face's, and the interface energy is the mean of that face's and the opposite one's. The interface energy is against the bulk semiconductor and the strained contact, whose strain energy is the learned potential's, at the chemical potentials given, which are in the middle of any range that is left free, and against the pure element for any added atoms. That with no reservoir has each cell at the potentials that favour it least, of those that the two crystals allow. A relaxation has settled once its forces are under 0.12 eV/Å and the next step promises under 0.03 eV, or once they are under 0.35 eV/Å and two steps have gained under 0.03 eV.", "check_against_measurements": {"summary": "This method failed its comparison with measurements on such contacts. Against 8 published barriers of cleanly laid or reacted contacts on bare 6H-SiC, it was 0.39 eV off (root mean square), and 0.18 eV too high on average. Seven more, on oxygen-covered 3C-SiC, were 0.71 eV too low. Over all 15, the difference between two contacts was 0.51 eV off, which is worse than the 0.41 eV of predicting none, and had the right sign in only 12 of 23 pairs that differ by 0.2 eV or more. Most compounds, and interface energies, are unchecked. The calculated gaps are 0.11 to 0.14 eV under the measured ones in Hara's thesis (Kyoto University). So these values are this method's, and aren't known to be a real contact's.", "properties": {}}, "notes": ["with one cell, the barrier is that of the arrangement found, and another search could give a different one", "on this polar face the barrier is rough, as the potential's slope in the semiconductor's middle is followed in a straight line to the face", "every interface is clean and at 0 K; the search lets the outer 3 to 4 Å of each crystal mix, which for a reactive metal can take up most or all of the contact, as that may be only 11 Å thick", "the search is short and can miss the lowest arrangement, and the barriers have no image lowering or band bending", "the k-mesh is shifted to leave out the zone's centre, so states at a band's very edge aren't sampled; a negative barrier means that the Fermi level lies in the band, and its size is rough", "VASP supplied the band edges' small steps from the k-mesh to the true extrema, and the spin–orbit shift", "the search could add or remove outer atoms, so the element that meets the contact needn't be the one that usually ends this face"], "electron_barrier_eV": 1.5, "hole_barrier_eV": 1.41, "hse06_band_gap_eV": 2.91, "interface_energy_J_per_m2": 1.87, "interface_energy_with_no_reservoir_J_per_m2": 2.13, "values_are": "means over the cells", "cells_without_a_result": 0, "barrier_standard_error_eV": 0.27, "barrier_standard_error_is": "from the 0.27 eV by which such a contact's cells usually scatter", "chemical_potentials_against_the_elements_eV": {"Si": -0.36, "C": -0.36, "Zr": -1.77}, "cells": [{"contact_face": "(111)", "contact_strains_percent": [4.7, 4.7], "area_angstrom2": 73.8, "formula": "C116Si81Zr42", "electron_barrier_eV": 1.5, "hole_barrier_eV": 1.41, "interface_energy_J_per_m2": 1.87, "rough_electron_barrier_at_the_opposite_face_eV": 1.81, "k_mesh": [4, 4, 1], "largest_force_eV_per_angstrom": 0.106, "relaxation_settled": true, "thickest_mixed_layer_angstrom": 0.0, "contact_atoms": 77, "contact_atoms_over_3.6_angstrom_from_the_semiconductors": 56, "structure_from_the_learned_potential": {"lattice_angstrom": [[9.23, 0.0, 0.0], [4.615, 7.993, 0.0], [-1.426, -1.606, 38.426]], "species": ["Zr", "Zr", "Zr", "Zr", "Zr", "Zr", "Zr", "C", "C", "C", "C", "C", "C", "C", "Zr", "Zr", "Zr", "Zr", "Zr", "Zr", "Zr", "Si", "Si", "Si", "Si", "Si", "Si", "Si", "Si", "Si", "C", "C", "C", "C", "C", "C", "C", "C", "C", "Si", "Si", "Si", "Si", "Si", "Si", "Si", "Si", "Si", "C", "C", "C", "C", "C", "C", "C", "C", "C", "Si", "Si", "Si", "Si", "Si", "Si", "Si", "Si", "Si", "C", "C", "C", "C", "C", "C", "C", "C", "C", "Si", "Si", "Si", "Si", "Si", "Si", "Si", "Si", "Si", "C", "C", "C", "C", "C", "C", "C", "C", "C", "Si", "Si", "Si", "Si", "Si", "Si", "Si", "Si", "Si", "C", "C", "C", "C", "C", "C", "C", "C", "C", "Si", "Si", "Si", "Si", "Si", "Si", "Si", "Si", "Si", "C", "C", "C", "C", "C", "C", "C", "C", "C", "Si", "Si", "Si", "Si", "Si", "Si", "Si", "Si", "Si", "C", "C", "C", "C", "C", "C", "C", "C", "C", "Si", "Si", "Si", "Si", "Si", "Si", "Si", "Si", "Si", "C", "C", "C", "C", "C", "C", "C", "C", "C", "Si", "Si", "Si", "Si", "Si", "Si", "Si", "Si", "Si", "C", "C", "C", "C", "C", "C", "C", "C", "C", "Zr", "Zr", "Zr", "Zr", "Zr", "Zr", "Zr", "C", "C", "C", "C", "C", "C", "C", "Zr", "Zr", "Zr", "Zr", "Zr", "Zr", "Zr", "C", "C", "C", "C", "C", "C", "C", "Zr", "Zr", "Zr", "Zr", "Zr", "Zr", "Zr", "C", "C", "C", "C", "C", "C", "C", "Zr", "Zr", "Zr", "Zr", "Zr", "Zr", "Zr", "C", "C", "C", "C", "C", "C", "C"], "cartesian_positions_angstrom": [[2.904, 2.389, -15.533], [6.88, 6.991, -15.53], [8.869, 1.244, -15.529], [6.219, 3.537, -15.503], [9.515, 4.711, -15.494], [3.549, 5.813, -15.495], [5.581, 0.1, -15.491], [12.14, 7.705, -14.088], [8.871, 6.594, -14.088], [11.475, 4.316, -14.081], [1.6, 0.866, -14.026], [4.966, 1.987, -14.021], [5.5, 5.397, -14.013], [8.182, 3.229, -14.012], [4.16, 3.824, -12.947], [7.494, 5.183, -12.942], [7.0, 1.608, -12.929], [10.169, 2.811, -12.93], [4.849, 7.315, -12.929], [3.622, 0.483, -12.925], [10.822, 6.199, -12.819], [12.33, 7.142, -10.451], [9.198, 7.099, -10.448], [10.782, 4.406, -10.448], [3.016, 1.837, -10.436], [9.212, 1.702, -10.432], [6.238, 7.128, -10.423], [6.068, 1.825, -10.343], [4.686, 4.496, -10.335], [7.693, 4.348, -10.328], [10.774, 6.218, -9.869], [4.547, 0.885, -9.786], [4.647, 6.281, -9.776], [9.263, 3.498, -9.769], [7.637, 0.903, -9.775], [3.108, 3.595, -9.766], [7.714, 6.166, -9.762], [1.539, 0.891, -9.728], [6.147, 3.556, -9.643], [10.771, 6.219, -7.925], [4.584, 0.883, -7.883], [4.625, 6.25, -7.878], [9.251, 3.532, -7.875], [7.673, 0.903, -7.878], [3.094, 3.565, -7.874], [7.695, 6.197, -7.87], [1.539, 0.891, -7.86], [6.152, 3.554, -7.805], [10.753, 7.99, -7.281], [12.311, 5.347, -7.277], [9.246, 5.321, -7.275], [9.218, 0.019, -7.248], [7.685, 7.977, -7.248], [1.558, 2.668, -7.245], [4.607, 2.654, -7.235], [6.148, 5.342, -7.234], [7.704, 2.666, -7.234], [-0.004, 0.007, -5.352], [1.546, 2.667, -5.35], [3.078, 5.337, -5.364], [3.077, -0.005, -5.351], [4.611, 2.661, -5.344], [6.154, 5.336, -5.344], [6.148, -0.003, -5.366], [7.698, 2.663, -5.344], [9.239, 5.327, -5.363], [7.684, 0.886, -4.722], [9.235, 3.553, -4.72], [10.77, 6.218, -4.727], [1.539, 0.888, -4.721], [3.078, 3.561, -4.721], [4.614, 6.222, -4.721], [4.614, 0.884, -4.721], [6.153, 3.553, -4.721], [7.699, 6.213, -4.721], [7.692, 0.888, -2.831], [9.23, 3.553, -2.831], [10.768, 6.217, -2.831], [1.538, 0.888, -2.831], [3.077, 3.553, -2.831], [4.615, 6.217, -2.831], [4.615, 0.888, -2.831], [6.153, 3.553, -2.831], [7.692, 6.217, -2.831], [6.153, 1.776, -2.204], [7.692, 4.441, -2.204], [9.23, 7.105, -2.204], [9.23, 1.776, -2.204], [10.768, 4.441, -2.204], [12.307, 7.105, -2.204], [3.077, 1.776, -2.204], [4.615, 4.441, -2.204], [6.153, 7.105, -2.204], [6.153, 1.776, -0.317], [7.692, 4.441, -0.317], [9.23, 7.105, -0.317], [9.23, 1.776, -0.317], [10.768, 4.441, -0.317], [12.307, 7.105, -0.317], [3.077, 1.776, -0.317], [4.615, 4.441, -0.317], [6.153, 7.105, -0.317], [0.0, 0.0, 0.307], [1.538, 2.664, 0.307], [3.077, 5.329, 0.307], [3.077, 0.0, 0.307], [4.615, 2.664, 0.307], [6.153, 5.329, 0.307], [6.153, 0.0, 0.307], [7.692, 2.664, 0.307], [9.23, 5.329, 0.307], [0.0, 0.0, 2.2], [1.538, 2.664, 2.2], [3.077, 5.329, 2.2], [3.077, 0.0, 2.2], [4.615, 2.664, 2.2], [6.153, 5.329, 2.2], [6.153, 0.0, 2.2], [7.692, 2.664, 2.2], [9.23, 5.329, 2.2], [6.153, 1.776, 2.831], [7.692, 4.441, 2.831], [9.23, 7.105, 2.831], [9.23, 1.776, 2.831], [10.768, 4.441, 2.831], [12.307, 7.105, 2.831], [3.077, 1.776, 2.831], [4.615, 4.441, 2.831], [6.153, 7.105, 2.831], [6.153, 1.775, 4.723], [7.691, 4.438, 4.723], [9.231, 7.103, 4.723], [9.228, 1.774, 4.719], [10.768, 4.439, 4.723], [12.306, 7.102, 4.724], [3.078, 1.775, 4.719], [4.616, 4.438, 4.723], [6.154, 7.101, 4.719], [7.692, 0.887, 5.349], [9.229, 3.547, 5.35], [10.768, 6.214, 5.347], [1.539, 0.886, 5.341], [3.077, 3.548, 5.348], [4.618, 6.215, 5.349], [4.613, 0.888, 5.348], [6.154, 3.55, 5.354], [7.69, 6.215, 5.349], [1.537, 0.886, 7.224], [4.618, 0.89, 7.239], [7.691, 6.204, 7.24], [3.083, 3.554, 7.24], [9.222, 3.548, 7.242], [7.683, 0.889, 7.241], [4.618, 6.21, 7.241], [6.154, 3.55, 7.248], [10.767, 6.213, 7.243], [3.082, 5.326, 7.845], [6.148, 0.001, 7.848], [0.004, 0.002, 7.849], [9.225, 5.319, 7.85], [3.071, -0.002, 7.85], [1.538, 2.654, 7.851], [4.618, 2.664, 7.868], [7.686, 2.661, 7.873], [6.156, 5.322, 7.873], [7.681, 7.973, 9.736], [9.222, 0.019, 9.738], [1.563, 2.663, 9.742], [12.306, 5.338, 9.757], [10.757, 7.975, 9.759], [9.24, 5.318, 9.761], [4.616, 2.643, 9.781], [6.136, 5.337, 9.788], [7.705, 2.664, 9.789], [10.768, 6.209, 10.297], [4.608, 6.215, 10.386], [3.07, 3.564, 10.383], [7.682, 0.865, 10.39], [9.228, 3.551, 10.404], [4.623, 0.883, 10.41], [7.711, 6.218, 10.411], [6.153, 3.548, 10.479], [1.538, 0.884, 10.506], [7.471, 4.911, 12.369], [6.664, 1.586, 12.372], [4.179, 3.918, 12.396], [3.431, 0.413, 12.428], [10.073, 2.66, 12.431], [4.804, 7.314, 12.44], [10.719, 6.127, 12.516], [3.476, 5.762, 13.523], [2.856, 2.342, 13.524], [5.441, 0.032, 13.528], [6.753, 6.839, 13.532], [8.698, 1.217, 13.538], [9.406, 4.592, 13.542], [6.11, 3.466, 13.62], [8.066, 3.069, 15.006], [5.48, 5.36, 15.009], [4.783, 1.963, 15.013], [12.045, 7.686, 15.034], [8.716, 6.499, 15.037], [11.395, 4.201, 15.038], [1.493, 0.799, 15.058], [6.764, 1.552, 16.284], [10.076, 2.693, 16.278], [4.122, 3.843, 16.282], [10.722, 6.126, 16.264], [7.43, 4.992, 16.285], [4.79, 7.284, 16.275], [3.457, 0.412, 16.277], [9.406, 4.602, 17.645], [3.471, 5.747, 17.641], [6.762, 6.886, 17.656], [8.744, 1.185, 17.655], [5.446, 0.034, 17.646], [2.817, 2.316, 17.658], [6.105, 3.461, 17.652], [8.086, 3.08, 18.964], [11.382, 4.222, 18.966], [5.446, 5.364, 18.961], [12.04, 7.647, 18.962], [8.746, 6.505, 18.966], [1.492, 0.795, 18.966], [4.789, 1.936, 18.964], [10.724, 6.123, 20.284], [4.786, 7.265, 20.277], [3.476, 0.409, 20.294], [10.063, 2.698, 20.287], [6.768, 1.56, 20.294], [4.124, 3.84, 20.295], [7.427, 4.983, 20.286], [9.403, 4.597, 21.639], [3.477, 5.748, 21.65], [6.755, 6.886, 21.648], [8.747, 1.164, 21.651], [5.462, 0.039, 21.65], [2.811, 2.302, 21.652], [6.096, 3.464, 21.65]]}, "structure_relaxed_in_r2scan": {"lattice_angstrom": [[9.23, 0.0, 0.0], [4.615, 7.993, 0.0], [-1.455, -1.583, 38.391]], "species": ["Zr", "Zr", "Zr", "Zr", "Zr", "Zr", "Zr", "C", "C", "C", "C", "C", "C", "C", "Zr", "Zr", "Zr", "Zr", "Zr", "Zr", "Zr", "Si", "Si", "Si", "Si", "Si", "Si", "Si", "Si", "Si", "C", "C", "C", "C", "C", "C", "C", "C", "C", "Si", "Si", "Si", "Si", "Si", "Si", "Si", "Si", "Si", "C", "C", "C", "C", "C", "C", "C", "C", "C", "Si", "Si", "Si", "Si", "Si", "Si", "Si", "Si", "Si", "C", "C", "C", "C", "C", "C", "C", "C", "C", "Si", "Si", "Si", "Si", "Si", "Si", "Si", "Si", "Si", "C", "C", "C", "C", "C", "C", "C", "C", "C", "Si", "Si", "Si", "Si", "Si", "Si", "Si", "Si", "Si", "C", "C", "C", "C", "C", "C", "C", "C", "C", "Si", "Si", "Si", "Si", "Si", "Si", "Si", "Si", "Si", "C", "C", "C", "C", "C", "C", "C", "C", "C", "Si", "Si", "Si", "Si", "Si", "Si", "Si", "Si", "Si", "C", "C", "C", "C", "C", "C", "C", "C", "C", "Si", "Si", "Si", "Si", "Si", "Si", "Si", "Si", "Si", "C", "C", "C", "C", "C", "C", "C", "C", "C", "Si", "Si", "Si", "Si", "Si", "Si", "Si", "Si", "Si", "C", "C", "C", "C", "C", "C", "C", "C", "C", "Zr", "Zr", "Zr", "Zr", "Zr", "Zr", "Zr", "C", "C", "C", "C", "C", "C", "C", "Zr", "Zr", "Zr", "Zr", "Zr", "Zr", "Zr", "C", "C", "C", "C", "C", "C", "C", "Zr", "Zr", "Zr", "Zr", "Zr", "Zr", "Zr", "C", "C", "C", "C", "C", "C", "C", "Zr", "Zr", "Zr", "Zr", "Zr", "Zr", "Zr", "C", "C", "C", "C", "C", "C", "C"], "cartesian_positions_angstrom": [[2.933, 2.385, -15.594], [6.92, 6.985, -15.582], [8.892, 1.23, -15.591], [6.25, 3.527, -15.577], [9.551, 4.702, -15.567], [3.579, 5.815, -15.567], [5.607, 0.085, -15.563], [12.168, 7.698, -14.131], [8.906, 6.592, -14.13], [11.509, 4.316, -14.111], [1.634, 0.86, -14.022], [4.975, 1.985, -14.064], [5.554, 5.422, -14.056], [8.227, 3.197, -14.049], [4.221, 3.855, -13.041], [7.552, 5.144, -13.027], [6.991, 1.59, -13.007], [10.194, 2.812, -12.976], [4.879, 7.298, -12.968], [3.675, 0.482, -12.956], [10.844, 6.198, -12.894], [12.33, 7.132, -10.448], [9.205, 7.099, -10.443], [10.761, 4.404, -10.442], [3.037, 1.841, -10.43], [9.199, 1.737, -10.431], [6.223, 7.104, -10.42], [6.092, 1.806, -10.396], [4.638, 4.472, -10.383], [7.681, 4.384, -10.383], [10.772, 6.215, -9.845], [4.565, 0.892, -9.776], [4.64, 6.252, -9.763], [9.231, 3.518, -9.748], [7.654, 0.892, -9.756], [3.075, 3.584, -9.727], [7.712, 6.188, -9.736], [1.534, 0.891, -9.756], [6.137, 3.554, -9.69], [10.769, 6.216, -7.908], [4.587, 0.887, -7.878], [4.623, 6.237, -7.873], [9.234, 3.536, -7.867], [7.677, 0.894, -7.872], [3.076, 3.56, -7.859], [7.694, 6.206, -7.862], [1.534, 0.891, -7.869], [6.145, 3.553, -7.838], [10.751, 7.989, -7.267], [12.306, 5.344, -7.257], [9.24, 5.322, -7.257], [9.221, 0.011, -7.241], [7.681, 7.986, -7.238], [1.541, 2.663, -7.231], [4.605, 2.659, -7.231], [6.149, 5.334, -7.231], [7.688, 2.663, -7.23], [-0.004, 0.004, -5.351], [1.538, 2.663, -5.346], [3.075, 5.336, -5.357], [3.072, -0.002, -5.349], [4.61, 2.662, -5.346], [6.151, 5.331, -5.346], [6.146, -0.003, -5.361], [7.691, 2.664, -5.346], [9.234, 5.327, -5.357], [7.685, 0.886, -4.719], [9.23, 3.553, -4.716], [10.767, 6.218, -4.72], [1.536, 0.888, -4.714], [3.075, 3.558, -4.717], [4.613, 6.22, -4.717], [4.612, 0.886, -4.717], [6.15, 3.552, -4.715], [7.694, 6.215, -4.718], [7.692, 0.888, -2.831], [9.23, 3.553, -2.831], [10.768, 6.217, -2.831], [1.538, 0.888, -2.831], [3.077, 3.553, -2.831], [4.615, 6.217, -2.831], [4.615, 0.888, -2.831], [6.153, 3.553, -2.831], [7.692, 6.217, -2.831], [6.153, 1.776, -2.204], [7.692, 4.441, -2.204], [9.23, 7.105, -2.204], [9.23, 1.776, -2.204], [10.768, 4.441, -2.204], [12.307, 7.105, -2.204], [3.077, 1.776, -2.204], [4.615, 4.441, -2.204], [6.153, 7.105, -2.204], [6.153, 1.776, -0.317], [7.692, 4.441, -0.317], [9.23, 7.105, -0.317], [9.23, 1.776, -0.317], [10.768, 4.441, -0.317], [12.307, 7.105, -0.317], [3.077, 1.776, -0.317], [4.615, 4.441, -0.317], [6.153, 7.105, -0.317], [0.0, 0.0, 0.307], [1.538, 2.664, 0.307], [3.077, 5.329, 0.307], [3.077, 0.0, 0.307], [4.615, 2.664, 0.307], [6.153, 5.329, 0.307], [6.153, 0.0, 0.307], [7.692, 2.664, 0.307], [9.23, 5.329, 0.307], [0.0, 0.0, 2.2], [1.538, 2.664, 2.2], [3.077, 5.329, 2.2], [3.077, 0.0, 2.2], [4.615, 2.664, 2.2], [6.153, 5.329, 2.2], [6.153, 0.0, 2.2], [7.692, 2.664, 2.2], [9.23, 5.329, 2.2], [6.153, 1.776, 2.831], [7.692, 4.441, 2.831], [9.23, 7.105, 2.831], [9.23, 1.776, 2.831], [10.768, 4.441, 2.831], [12.307, 7.105, 2.831], [3.077, 1.776, 2.831], [4.615, 4.441, 2.831], [6.153, 7.105, 2.831], [6.152, 1.775, 4.72], [7.691, 4.439, 4.72], [9.23, 7.104, 4.72], [9.228, 1.774, 4.717], [10.766, 4.439, 4.72], [12.306, 7.102, 4.72], [3.076, 1.776, 4.716], [4.614, 4.439, 4.72], [6.153, 7.102, 4.717], [7.691, 0.886, 5.348], [9.228, 3.547, 5.349], [10.767, 6.215, 5.346], [1.538, 0.886, 5.341], [3.074, 3.549, 5.348], [4.618, 6.215, 5.349], [4.612, 0.889, 5.348], [6.152, 3.551, 5.352], [7.69, 6.217, 5.348], [1.536, 0.885, 7.222], [4.616, 0.891, 7.237], [7.693, 6.206, 7.237], [3.079, 3.555, 7.237], [9.22, 3.547, 7.238], [7.682, 0.886, 7.237], [4.618, 6.208, 7.238], [6.152, 3.549, 7.243], [10.766, 6.212, 7.236], [3.08, 5.326, 7.849], [6.145, -0.0, 7.849], [0.005, -0.0, 7.854], [9.226, 5.318, 7.852], [3.069, 0.001, 7.857], [1.534, 2.652, 7.855], [4.614, 2.668, 7.87], [7.681, 2.656, 7.871], [6.16, 5.321, 7.872], [7.683, 7.978, 9.739], [9.222, 0.007, 9.738], [1.548, 2.662, 9.74], [12.302, 5.339, 9.754], [10.755, 7.972, 9.754], [9.241, 5.318, 9.757], [4.605, 2.648, 9.773], [6.145, 5.337, 9.777], [7.7, 2.653, 9.777], [10.767, 6.21, 10.312], [4.619, 6.204, 10.389], [3.05, 3.563, 10.397], [7.686, 0.851, 10.397], [9.214, 3.544, 10.403], [4.621, 0.895, 10.414], [7.719, 6.226, 10.417], [6.151, 3.547, 10.487], [1.534, 0.881, 10.526], [7.468, 4.914, 12.349], [6.665, 1.599, 12.352], [4.197, 3.92, 12.372], [3.43, 0.421, 12.414], [10.097, 2.671, 12.416], [4.806, 7.33, 12.424], [10.727, 6.134, 12.515], [3.48, 5.76, 13.501], [2.867, 2.346, 13.502], [5.451, 0.04, 13.506], [6.745, 6.849, 13.494], [8.714, 1.237, 13.503], [9.398, 4.609, 13.517], [6.119, 3.473, 13.589], [8.066, 3.078, 14.997], [5.482, 5.369, 15.003], [4.784, 1.978, 15.006], [12.045, 7.697, 15.03], [8.73, 6.505, 15.03], [11.407, 4.212, 15.027], [1.495, 0.812, 15.053], [6.769, 1.564, 16.239], [10.076, 2.706, 16.23], [4.131, 3.859, 16.238], [10.725, 6.139, 16.221], [7.433, 5.001, 16.241], [4.789, 7.29, 16.225], [3.464, 0.421, 16.225], [9.404, 4.612, 17.607], [3.476, 5.754, 17.607], [6.771, 6.893, 17.621], [8.746, 1.197, 17.625], [5.452, 0.053, 17.616], [2.82, 2.331, 17.63], [6.108, 3.471, 17.62], [8.088, 3.092, 18.914], [11.385, 4.233, 18.916], [5.454, 5.38, 18.915], [12.045, 7.659, 18.915], [8.749, 6.518, 18.919], [1.493, 0.807, 18.912], [4.789, 1.949, 18.907], [10.722, 6.136, 20.205], [4.787, 7.278, 20.206], [3.476, 0.424, 20.225], [10.067, 2.717, 20.217], [6.771, 1.572, 20.228], [4.134, 3.856, 20.23], [7.432, 4.993, 20.214], [9.407, 4.613, 21.583], [3.478, 5.763, 21.596], [6.762, 6.906, 21.599], [8.75, 1.181, 21.595], [5.464, 0.054, 21.595], [2.813, 2.319, 21.6], [6.101, 3.476, 21.596]]}}], "notes_on_the_results": {"notes": ["the search could add or remove atoms at the chemical potentials given, as if from a reservoir, and the interface energy includes what that gained; had the two crystals been their only source, with pure elements left over, the same cells would give 2.13 J/m², or less if those elements reacted in turn"]}, "run_times": ["structure search with the learned potential PET-MAD, 2 runs (98 to 239 atoms): 511 to 1,423 s each on 16 vCPUs (AMD EPYC).", "r²SCAN relaxation in our DFT code (239 atoms): 241 s on 16 vCPUs (AMD EPYC).", "r²SCAN single point in our DFT code (239 atoms): 686 s on 16 vCPUs (AMD EPYC)."]}